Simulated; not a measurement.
{"material": "amorphous Hf₀.₈Ti₀.₂O₁.₂₂N₀.₅₂ on 4H-SiC", "family": "amorphous insulators on GaN and silicon carbide", "design": {"channel": "4H-SiC", "host": "Hf", "guest": "Ti", "share": 0.2, "nitrogen": 0.3}, "what": "one periodic stack of amorphous Hf₀.₈Ti₀.₂O₁.₂₂N₀.₅₂ and 4H-SiC(0001), with two interfaces", "formula": "Hf29Ti7C120H24N22O51Si120", "method": "Quenched from the melt with the learned potential PET-MAD, and partly relaxed in r²SCAN with the channel's inner planes held. The barriers use this stack's line-up, HSE06 edges for the channel, and dielectric-dependent PBE0 edges for the vibrating glass. The channel is two mirrored halves, whose backs are capped with hydrogen and face each other across a gap.", "check_against_measurements": {"summary": "Barriers for holes were compared with 18 photoemission values from three groups, mostly of simple oxides on GaN. A change of insulator within one group's values was 0.63 eV off, against 1.03 eV for predicting no change, but among the metal oxides alone it was hardly better than predicting no change. Barriers for electrons failed the same check (1.6 eV off, no better than no change), and oxynitrides, the interface's own dipole and the other properties are unchecked.", "properties": {"barrier for holes": {"bar": "missed, with an error in a change of 0.63 eV, where 0.5 was allowed and predicting no change gives 1.03", "least_change_taken_as_resolved": "0.65 eV"}}, "failed": {"barrier for electrons": "an error in a change of 1.63 eV, against a bar of 0.50 and 1.60 for predicting no change"}}, "known_limit": "Against 12 measured cases on GaN and SiC, ten of this method's conduction edges were within about 0.8 eV, as often high as low. MgO's was about 3 eV too low, and that of an oxide of Al and Ti 1.5 eV too high. So a change in the barrier for electrons between insulators was no better than predicting none.", "caveats": ["By our own rule, a cell is partly crystallised if its cations' strongest Bragg peak is over half a perfect crystal's. Glassy ones have 0.15 to 0.4 of it, and some lie between.", "The hybrid's gaps of these glasses can miss those of real films by about 2 eV either way. Silica's is 9.9 eV against a measured 8.9 (Afanas'ev and Stesmans, 2000), and MgO's barriers on GaN are 2.3 eV for holes and 0.1 for electrons, against a measured 1.2 and 2.8 (Supardan and colleagues, 2019)."], "against_photoemission": "This very pair wasn't compared. In the check's HfO₂ on 4H-SiC, the insulator's conduction edge over the channel's valence edge is 0.23 eV above one group's measured value, and the barrier for holes is 0.57 eV above one group's measured value. Nitrogen moves the valence edge, and this design may miss by another amount.", "quench_ps": 13.8, "partly_crystallised": false, "strongest_bragg_peak_of_the_cations": 0.268, "barriers_ev": {"electrons": 0.0, "holes": 0.855}, "r2scan_gap_at_one_k_point_ev": 2.327, "largest_force_left_ev_angstrom": 0.146, "structure_from_learned_potential": {"lattice_angstrom": [[9.228, 5.328, 0.0], [-9.228, 5.328, 0.0], [0.0, 0.0, 43.41]], "sites_fractional": [["Si", 0.9997, 0.4998, 0.631], ["Si", 0.1713, 0.8335, 0.6299], ["Si", 0.0009, 0.002, 0.6317], ["Si", 0.1633, 0.3298, 0.6323], ["Si", 0.3315, 0.6647, 0.6312], ["Si", 0.3318, 0.1679, 0.6298], ["Si", 0.4994, 0.5013, 0.6322], ["Si", 0.664, 0.8351, 0.6323], ["Si", 0.5017, 0.0023, 0.6308], ["Si", 0.6662, 0.3347, 0.6325], ["Si", 0.8316, 0.6655, 0.6302], ["Si", 0.8346, 0.1678, 0.6332], ["C", 0.1666, 0.6651, 0.6165], ["C", 0.3354, 0.0018, 0.6162], ["C", 0.1651, 0.1664, 0.6163], ["C", 0.3318, 0.4974, 0.6177], ["C", 0.4986, 0.8336, 0.617], ["C", 0.5007, 0.3361, 0.6172], ["C", 0.6654, 0.6685, 0.6176], ["C", 0.832, 0.9998, 0.6179], ["C", 0.6688, 0.1689, 0.6174], ["C", 0.8323, 0.5001, 0.6168], ["C", 0.0004, 0.8332, 0.6174], ["C", 0.9993, 0.3326, 0.6171], ["Si", 0.1666, 0.6661, 0.5731], ["Si", 0.3339, 0.0003, 0.5729], ["Si", 0.1661, 0.1668, 0.5731], ["Si", 0.3328, 0.499, 0.5737], ["Si", 0.4999, 0.8336, 0.5734], ["Si", 0.5003, 0.3342, 0.5735], ["Si", 0.6662, 0.6671, 0.5735], ["Si", 0.8329, 0.0001, 0.5738], ["Si", 0.6674, 0.1673, 0.5737], ["Si", 0.833, 0.4997, 0.5733], ["Si", 0.9999, 0.8334, 0.5734], ["Si", 0.9997, 0.3329, 0.5736], ["C", 0.1667, 0.5, 0.5589], ["C", 0.3333, 0.8333, 0.5589], ["C", 0.1667, 1.0, 0.5589], ["C", 0.3333, 0.3333, 0.5589], ["C", 0.5, 0.6667, 0.5589], ["C", 0.5, 0.1667, 0.5589], ["C", 0.6667, 0.5, 0.5589], ["C", 0.8333, 0.8333, 0.5589], ["C", 0.6667, 1.0, 0.5589], ["C", 0.8333, 0.3333, 0.5589], ["C", 0.0, 0.6667, 0.5589], ["C", 0.0, 0.1667, 0.5589], ["Si", 0.1667, 0.5, 0.5153], ["Si", 0.3333, 0.8333, 0.5153], ["Si", 0.1667, 1.0, 0.5153], ["Si", 0.3333, 0.3333, 0.5153], ["Si", 0.5, 0.6667, 0.5153], ["Si", 0.5, 0.1667, 0.5153], ["Si", 0.6667, 0.5, 0.5153], ["Si", 0.8333, 0.8333, 0.5153], ["Si", 0.6667, 1.0, 0.5153], ["Si", 0.8333, 0.3333, 0.5153], ["Si", 0.0, 0.6667, 0.5153], ["Si", 0.0, 0.1667, 0.5153], ["C", 0.1667, 0.6667, 0.5008], ["C", 0.3333, 0.0, 0.5008], ["C", 0.1667, 0.1667, 0.5008], ["C", 0.3333, 0.5, 0.5008], ["C", 0.5, 0.8333, 0.5008], ["C", 0.5, 0.3333, 0.5008], ["C", 0.6667, 0.6667, 0.5008], ["C", 0.8333, 0.0, 0.5008], ["C", 0.6667, 0.1667, 0.5008], ["C", 0.8333, 0.5, 0.5008], ["C", 0.0, 0.8333, 0.5008], ["C", 0.0, 0.3333, 0.5008], ["Si", 0.1667, 0.6667, 0.4573], ["Si", 0.3333, 0.0, 0.4573], ["Si", 0.1667, 0.1667, 0.4573], ["Si", 0.3333, 0.5, 0.4573], ["Si", 0.5, 0.8333, 0.4573], ["Si", 0.5, 0.3333, 0.4573], ["Si", 0.6667, 0.6667, 0.4573], ["Si", 0.8333, 0.0, 0.4573], ["Si", 0.6667, 0.1667, 0.4573], ["Si", 0.8333, 0.5, 0.4573], ["Si", 0.0, 0.8333, 0.4573], ["Si", 0.0, 0.3333, 0.4573], ["C", 1.0, 0.5, 0.4429], ["C", 0.1667, 0.8333, 0.4429], ["C", 0.0, 0.0, 0.4429], ["C", 0.1667, 0.3333, 0.4429], ["C", 0.3333, 0.6667, 0.4429], ["C", 0.3333, 0.1667, 0.4429], ["C", 0.5, 0.5, 0.4429], ["C", 0.6667, 0.8333, 0.4429], ["C", 0.5, 1.0, 0.4429], ["C", 0.6667, 0.3333, 0.4429], ["C", 0.8333, 0.6667, 0.4429], ["C", 0.8333, 0.1667, 0.4429], ["Si", 1.0, 0.5, 0.3993], ["Si", 0.1667, 0.8333, 0.3993], ["Si", 0.0, 0.0, 0.3993], ["Si", 0.1667, 0.3333, 0.3993], ["Si", 0.3333, 0.6667, 0.3993], ["Si", 0.3333, 0.1667, 0.3993], ["Si", 0.5, 0.5, 0.3993], ["Si", 0.6667, 0.8333, 0.3993], ["Si", 0.5, 1.0, 0.3993], ["Si", 0.6667, 0.3333, 0.3993], ["Si", 0.8333, 0.6667, 0.3993], ["Si", 0.8333, 0.1667, 0.3993], ["C", 0.1667, 0.6667, 0.3847], ["C", 0.3333, 0.0, 0.3847], ["C", 0.1667, 0.1667, 0.3847], ["C", 0.3333, 0.5, 0.3847], ["C", 0.5, 0.8333, 0.3847], ["C", 0.5, 0.3333, 0.3847], ["C", 0.6667, 0.6667, 0.3847], ["C", 0.8333, 0.0, 0.3847], ["C", 0.6667, 0.1667, 0.3847], ["C", 0.8333, 0.5, 0.3847], ["C", 0.0, 0.8333, 0.3847], ["C", 0.0, 0.3333, 0.3847], ["H", 0.1667, 0.6667, 0.3601], ["H", 0.3333, 0.0, 0.3601], ["H", 0.1667, 0.1667, 0.3601], ["H", 0.3333, 0.5, 0.3601], ["H", 0.5, 0.8333, 0.3601], ["H", 0.5, 0.3333, 0.3601], ["H", 0.6667, 0.6667, 0.3601], ["H", 0.8333, 0.0, 0.3601], ["H", 0.6667, 0.1667, 0.3601], ["H", 0.8333, 0.5, 0.3601], ["H", 0.0, 0.8333, 0.3601], ["H", 0.0, 0.3333, 0.3601], ["Si", 0.9979, 0.5005, 0.9984], ["Si", 0.1649, 0.8316, 0.0], ["Si", 0.9991, 0.0026, 0.9987], ["Si", 0.1665, 0.3354, 0.0001], ["Si", 0.3323, 0.6691, 0.9997], ["Si", 0.3313, 0.1713, 0.0007], ["Si", 0.4988, 0.5035, 0.9987], ["Si", 0.6653, 0.8391, 0.9999], ["Si", 0.4974, 0.0032, 0.9977], ["Si", 0.6635, 0.3332, 0.0004], ["Si", 0.8308, 0.6682, 0.9993], ["Si", 0.8325, 0.1683, 0.0005], ["C", 0.1645, 0.6658, 0.0145], ["C", 0.3313, 0.0019, 0.0136], ["C", 0.1642, 0.1681, 0.0146], ["C", 0.3333, 0.5019, 0.0139], ["C", 0.4985, 0.837, 0.0138], ["C", 0.4993, 0.3375, 0.0142], ["C", 0.6646, 0.6697, 0.0134], ["C", 0.833, 0.0019, 0.0144], ["C", 0.6651, 0.1675, 0.0141], ["C", 0.8314, 0.5011, 0.0139], ["C", 0.9984, 0.8348, 0.0137], ["C", 0.9994, 0.3351, 0.0139], ["Si", 0.1661, 0.6663, 0.0578], ["Si", 0.3331, 0.0001, 0.0575], ["Si", 0.1659, 0.1665, 0.058], ["Si", 0.3335, 0.5002, 0.0577], ["Si", 0.4997, 0.8343, 0.0576], ["Si", 0.5001, 0.3345, 0.058], ["Si", 0.6662, 0.667, 0.0576], ["Si", 0.8334, 0.0002, 0.058], ["Si", 0.6663, 0.1666, 0.0578], ["Si", 0.8334, 0.5004, 0.0577], ["Si", 0.9997, 0.8336, 0.0576], ["Si", 1.0, 0.3339, 0.0578], ["C", 0.1667, 0.5, 0.0724], ["C", 0.3333, 0.8333, 0.0724], ["C", 0.1667, 1.0, 0.0724], ["C", 0.3333, 0.3333, 0.0724], ["C", 0.5, 0.6667, 0.0724], ["C", 0.5, 0.1667, 0.0724], ["C", 0.6667, 0.5, 0.0724], ["C", 0.8333, 0.8333, 0.0724], ["C", 0.6667, 1.0, 0.0724], ["C", 0.8333, 0.3333, 0.0724], ["C", 0.0, 0.6667, 0.0724], ["C", 0.0, 0.1667, 0.0724], ["Si", 0.1667, 0.5, 0.116], ["Si", 0.3333, 0.8333, 0.116], ["Si", 0.1667, 1.0, 0.116], ["Si", 0.3333, 0.3333, 0.116], ["Si", 0.5, 0.6667, 0.116], ["Si", 0.5, 0.1667, 0.116], ["Si", 0.6667, 0.5, 0.116], ["Si", 0.8333, 0.8333, 0.116], ["Si", 0.6667, 1.0, 0.116], ["Si", 0.8333, 0.3333, 0.116], ["Si", 0.0, 0.6667, 0.116], ["Si", 0.0, 0.1667, 0.116], ["C", 0.1667, 0.6667, 0.1305], ["C", 0.3333, 0.0, 0.1305], ["C", 0.1667, 0.1667, 0.1305], ["C", 0.3333, 0.5, 0.1305], ["C", 0.5, 0.8333, 0.1305], ["C", 0.5, 0.3333, 0.1305], ["C", 0.6667, 0.6667, 0.1305], ["C", 0.8333, 0.0, 0.1305], ["C", 0.6667, 0.1667, 0.1305], ["C", 0.8333, 0.5, 0.1305], ["C", 0.0, 0.8333, 0.1305], ["C", 0.0, 0.3333, 0.1305], ["Si", 0.1667, 0.6667, 0.174], ["Si", 0.3333, 0.0, 0.174], ["Si", 0.1667, 0.1667, 0.174], ["Si", 0.3333, 0.5, 0.174], ["Si", 0.5, 0.8333, 0.174], ["Si", 0.5, 0.3333, 0.174], ["Si", 0.6667, 0.6667, 0.174], ["Si", 0.8333, 0.0, 0.174], ["Si", 0.6667, 0.1667, 0.174], ["Si", 0.8333, 0.5, 0.174], ["Si", 0.0, 0.8333, 0.174], ["Si", 0.0, 0.3333, 0.174], ["C", 1.0, 0.5, 0.1884], ["C", 0.1667, 0.8333, 0.1884], ["C", 0.0, 0.0, 0.1884], ["C", 0.1667, 0.3333, 0.1884], ["C", 0.3333, 0.6667, 0.1884], ["C", 0.3333, 0.1667, 0.1884], ["C", 0.5, 0.5, 0.1884], ["C", 0.6667, 0.8333, 0.1884], ["C", 0.5, 1.0, 0.1884], ["C", 0.6667, 0.3333, 0.1884], ["C", 0.8333, 0.6667, 0.1884], ["C", 0.8333, 0.1667, 0.1884], ["Si", 1.0, 0.5, 0.232], ["Si", 0.1667, 0.8333, 0.232], ["Si", 0.0, 0.0, 0.232], ["Si", 0.1667, 0.3333, 0.232], ["Si", 0.3333, 0.6667, 0.232], ["Si", 0.3333, 0.1667, 0.232], ["Si", 0.5, 0.5, 0.232], ["Si", 0.6667, 0.8333, 0.232], ["Si", 0.5, 1.0, 0.232], ["Si", 0.6667, 0.3333, 0.232], ["Si", 0.8333, 0.6667, 0.232], ["Si", 0.8333, 0.1667, 0.232], ["C", 0.1667, 0.6667, 0.2465], ["C", 0.3333, 0.0, 0.2465], ["C", 0.1667, 0.1667, 0.2465], ["C", 0.3333, 0.5, 0.2465], ["C", 0.5, 0.8333, 0.2465], ["C", 0.5, 0.3333, 0.2465], ["C", 0.6667, 0.6667, 0.2465], ["C", 0.8333, 0.0, 0.2465], ["C", 0.6667, 0.1667, 0.2465], ["C", 0.8333, 0.5, 0.2465], ["C", 0.0, 0.8333, 0.2465], ["C", 0.0, 0.3333, 0.2465], ["H", 0.1667, 0.6667, 0.2712], ["H", 0.3333, 0.0, 0.2712], ["H", 0.1667, 0.1667, 0.2712], ["H", 0.3333, 0.5, 0.2712], ["H", 0.5, 0.8333, 0.2712], ["H", 0.5, 0.3333, 0.2712], ["H", 0.6667, 0.6667, 0.2712], ["H", 0.8333, 0.0, 0.2712], ["H", 0.6667, 0.1667, 0.2712], ["H", 0.8333, 0.5, 0.2712], ["H", 0.0, 0.8333, 0.2712], ["H", 0.0, 0.3333, 0.2712], ["O", 0.5098, 0.3252, 0.7274], ["O", 0.3273, 0.6669, 0.9623], ["O", 0.6474, 0.1656, 0.7203], ["Hf", 0.67, 0.5015, 0.7007], ["O", 0.6197, 0.8523, 0.9036], ["O", 0.8319, 0.6662, 0.6694], ["N", 0.8479, 0.0162, 0.7295], ["O", 0.1577, 0.8178, 0.9622], ["O", 0.662, 0.6812, 0.7244], ["O", 0.5928, 0.1414, 0.9024], ["Ti", 0.9808, 0.8694, 0.8223], ["Hf", 0.0147, 0.8318, 0.689], ["O", 0.4715, 0.4785, 0.7874], ["O", 0.0012, 0.3271, 0.7291], ["Hf", 0.4599, 0.7387, 0.8685], ["O", 0.3174, 0.6679, 0.782], ["Hf", 0.9428, 0.6285, 0.7595], ["Hf", 0.4606, 0.1417, 0.6956], ["O", 0.3348, 0.1686, 0.6672], ["N", 0.9817, 0.8259, 0.7349], ["O", 0.1513, 0.68, 0.7358], ["N", 0.2103, 0.8706, 0.7854], ["Hf", 0.6, 0.2913, 0.8697], ["O", 0.7374, 0.4608, 0.9039], ["Ti", 0.0329, 0.1607, 0.6979], ["Hf", 0.1614, 0.9977, 0.7557], ["N", 0.3403, 0.0898, 0.8563], ["O", 0.2208, 0.9894, 0.9116], ["N", 0.0593, 0.7583, 0.8419], ["Hf", 0.6715, 0.0341, 0.9299], ["N", 0.9886, 0.4991, 0.9585], ["O", 0.4359, 0.2885, 0.9009], ["Hf", 0.312, 0.4731, 0.8181], ["N", 0.871, 0.1009, 0.9053], ["O", 0.1664, 0.2144, 0.9091], ["Hf", 0.3915, 0.0466, 0.8144], ["O", 0.7057, 0.8769, 0.782], ["N", 0.041, 0.6947, 0.9041], ["Hf", 0.6566, 0.5935, 0.813], ["O", 0.8401, 0.7156, 0.7848], ["Hf", 0.6525, 0.698, 0.9306], ["O", 0.3348, 0.503, 0.7289], ["Hf", 0.4698, 0.6615, 0.6999], ["O", 0.8849, 0.169, 0.8156], ["Ti", 0.0038, 0.162, 0.937], ["O", 0.4837, 0.5862, 0.9002], ["Hf", 0.6724, 0.0164, 0.8073], ["O", 0.3804, 0.1811, 0.7787], ["O", 0.5058, 0.0039, 0.7767], ["Ti", 0.3382, 0.8539, 0.7496], ["O", 0.2055, 0.4864, 0.9106], ["N", 0.8356, 0.7844, 0.9027], ["Hf", 0.0109, 0.8399, 0.9341], ["O", 0.4977, 0.5144, 0.9597], ["N", 0.8374, 0.1648, 0.6734], ["Hf", 0.8697, 0.6307, 0.8725], ["O", 0.7249, 0.4299, 0.7877], ["O", 0.1756, 0.8327, 0.6674], ["O", 0.5099, 0.0127, 0.6691], ["N", 0.3189, 0.9886, 0.7268], ["N", 0.1757, 0.3485, 0.7811], ["Hf", 0.1743, 0.6304, 0.931], ["Hf", 0.1641, 0.5098, 0.7539], ["Hf", 0.1857, 0.6946, 0.8139], ["O", 0.4887, 0.8356, 0.7231], ["O", 0.7801, 0.2088, 0.7718], ["O", 0.9918, 0.4937, 0.6685], ["O", 0.3346, 0.786, 0.8982], ["O", 0.6319, 0.4728, 0.8487], ["O", 0.8439, 0.4286, 0.8543], ["O", 0.168, 0.3319, 0.962], ["Hf", 0.4202, 0.1214, 0.9316], ["O", 0.1485, 0.3088, 0.6699], ["Hf", 0.2236, 0.8635, 0.8763], ["O", 0.0106, 0.0088, 0.7862], ["Hf", 0.8242, 0.9377, 0.8748], ["N", 0.0072, 0.0035, 0.6716], ["O", 0.5134, 0.5204, 0.6709], ["Hf", 0.3287, 0.4087, 0.9251], ["N", 0.5036, 0.0189, 0.9585], ["Ti", 0.7995, 0.8371, 0.7503], ["O", 0.3368, 0.6584, 0.6685], ["N", 0.811, 0.7661, 0.8417], ["Hf", 0.8597, 0.3521, 0.6985], ["Hf", 0.6825, 0.0035, 0.7019], ["O", 0.8363, 0.1613, 0.9621], ["O", 0.37, 0.862, 0.8387], ["Hf", 0.8431, 0.3494, 0.8136], ["Ti", 0.8183, 0.4905, 0.9429], ["O", 0.2467, 0.5853, 0.8446], ["O", 0.6465, 0.8353, 0.6709], ["N", 0.8227, 0.6648, 0.9587], ["N", 0.9978, 0.0058, 0.9587], ["O", 0.5078, 0.6392, 0.8334], ["O", 0.6652, 0.8485, 0.9614], ["N", 0.8187, 0.4861, 0.7269], ["N", 0.0191, 0.5206, 0.789], ["N", 0.1538, 0.1705, 0.7327], ["Hf", 0.6088, 0.2395, 0.7632], ["Hf", 0.9717, 0.1705, 0.7685], ["O", 0.0391, 0.021, 0.8554], ["O", 0.6486, 0.9173, 0.8483], ["O", 0.6613, 0.3355, 0.9621], ["O", 0.3395, 0.1927, 0.9631], ["Ti", 0.2273, 0.1672, 0.8715], ["Hf", 0.3398, 0.3391, 0.7537], ["N", 0.6133, 0.1837, 0.8241], ["O", 0.2757, 0.3185, 0.8471], ["N", 0.6657, 0.3414, 0.6723]]}, "structure_after_r2scan": {"lattice_angstrom": [[9.228, 5.328, 0.0], [-9.228, 5.328, 0.0], [0.0, 0.0, 43.41]], "sites_fractional": [["Si", 0.0015, 0.4978, 0.6306], ["Si", 0.1712, 0.8313, 0.6304], ["Si", 0.0021, 0.9998, 0.6321], ["Si", 0.165, 0.3279, 0.6324], ["Si", 0.3324, 0.663, 0.6312], ["Si", 0.3333, 0.1656, 0.6302], ["Si", 0.5002, 0.4988, 0.6318], ["Si", 0.665, 0.8324, 0.6319], ["Si", 0.5029, 0.9993, 0.6308], ["Si", 0.6675, 0.3316, 0.6322], ["Si", 0.8315, 0.6628, 0.6296], ["Si", 0.8364, 0.1649, 0.6331], ["C", 0.1679, 0.6643, 0.6166], ["C", 0.3358, 0.9993, 0.6165], ["C", 0.1667, 0.1645, 0.6166], ["C", 0.3325, 0.4958, 0.6177], ["C", 0.4994, 0.8313, 0.6169], ["C", 0.5012, 0.3335, 0.6172], ["C", 0.6659, 0.6662, 0.6172], ["C", 0.8336, 0.9975, 0.6179], ["C", 0.6698, 0.1661, 0.6174], ["C", 0.8336, 0.498, 0.6166], ["C", 0.0009, 0.8313, 0.6174], ["C", 0.001, 0.3307, 0.6171], ["Si", 0.167, 0.6661, 0.5732], ["Si", 0.3339, 0.9998, 0.5732], ["Si", 0.1663, 0.1664, 0.5733], ["Si", 0.3328, 0.4985, 0.5737], ["Si", 0.4999, 0.8331, 0.5734], ["Si", 0.5003, 0.3337, 0.5735], ["Si", 0.6662, 0.6667, 0.5734], ["Si", 0.8332, 0.9997, 0.5739], ["Si", 0.6677, 0.1669, 0.5737], ["Si", 0.833, 0.4991, 0.5732], ["Si", 0.0001, 0.8332, 0.5734], ["Si", 1.0, 0.3324, 0.5736], ["C", 0.1667, 0.5, 0.5589], ["C", 0.3333, 0.8333, 0.5589], ["C", 0.1667, 1.0, 0.5589], ["C", 0.3333, 0.3333, 0.5589], ["C", 0.5, 0.6667, 0.5589], ["C", 0.5, 0.1667, 0.5589], ["C", 0.6667, 0.5, 0.5589], ["C", 0.8333, 0.8333, 0.5589], ["C", 0.6667, 1.0, 0.5589], ["C", 0.8333, 0.3333, 0.5589], ["C", 0.0, 0.6667, 0.5589], ["C", 0.0, 0.1667, 0.5589], ["Si", 0.1667, 0.5, 0.5153], ["Si", 0.3333, 0.8333, 0.5153], ["Si", 0.1667, 1.0, 0.5153], ["Si", 0.3333, 0.3333, 0.5153], ["Si", 0.5, 0.6667, 0.5153], ["Si", 0.5, 0.1667, 0.5153], ["Si", 0.6667, 0.5, 0.5153], ["Si", 0.8333, 0.8333, 0.5153], ["Si", 0.6667, 1.0, 0.5153], ["Si", 0.8333, 0.3333, 0.5153], ["Si", 0.0, 0.6667, 0.5153], ["Si", 0.0, 0.1667, 0.5153], ["C", 0.1667, 0.6667, 0.5008], ["C", 0.3333, 0.0, 0.5008], ["C", 0.1667, 0.1667, 0.5008], ["C", 0.3333, 0.5, 0.5008], ["C", 0.5, 0.8333, 0.5008], ["C", 0.5, 0.3333, 0.5008], ["C", 0.6667, 0.6667, 0.5008], ["C", 0.8333, 0.0, 0.5008], ["C", 0.6667, 0.1667, 0.5008], ["C", 0.8333, 0.5, 0.5008], ["C", 0.0, 0.8333, 0.5008], ["C", 0.0, 0.3333, 0.5008], ["Si", 0.1667, 0.6667, 0.4573], ["Si", 0.3333, 0.0, 0.4573], ["Si", 0.1667, 0.1667, 0.4573], ["Si", 0.3333, 0.5, 0.4573], ["Si", 0.5, 0.8333, 0.4573], ["Si", 0.5, 0.3333, 0.4573], ["Si", 0.6667, 0.6667, 0.4573], ["Si", 0.8333, 0.0, 0.4573], ["Si", 0.6667, 0.1667, 0.4573], ["Si", 0.8333, 0.5, 0.4573], ["Si", 0.0, 0.8333, 0.4573], ["Si", 0.0, 0.3333, 0.4573], ["C", 1.0, 0.5, 0.4429], ["C", 0.1667, 0.8333, 0.4429], ["C", 0.0, 0.0, 0.4429], ["C", 0.1667, 0.3333, 0.4429], ["C", 0.3333, 0.6667, 0.4429], ["C", 0.3333, 0.1667, 0.4429], ["C", 0.5, 0.5, 0.4429], ["C", 0.6667, 0.8333, 0.4429], ["C", 0.5, 1.0, 0.4429], ["C", 0.6667, 0.3333, 0.4429], ["C", 0.8333, 0.6667, 0.4429], ["C", 0.8333, 0.1667, 0.4429], ["Si", 1.0, 0.5, 0.3993], ["Si", 0.1667, 0.8333, 0.3993], ["Si", 0.0, 0.0, 0.3993], ["Si", 0.1667, 0.3333, 0.3993], ["Si", 0.3333, 0.6667, 0.3993], ["Si", 0.3333, 0.1667, 0.3993], ["Si", 0.5, 0.5, 0.3993], ["Si", 0.6667, 0.8333, 0.3993], ["Si", 0.5, 1.0, 0.3993], ["Si", 0.6667, 0.3333, 0.3993], ["Si", 0.8333, 0.6667, 0.3993], ["Si", 0.8333, 0.1667, 0.3993], ["C", 0.1667, 0.6667, 0.3847], ["C", 0.3333, 0.0, 0.3847], ["C", 0.1667, 0.1667, 0.3847], ["C", 0.3333, 0.5, 0.3847], ["C", 0.5, 0.8333, 0.3847], ["C", 0.5, 0.3333, 0.3847], ["C", 0.6667, 0.6667, 0.3847], ["C", 0.8333, 0.0, 0.3847], ["C", 0.6667, 0.1667, 0.3847], ["C", 0.8333, 0.5, 0.3847], ["C", 0.0, 0.8333, 0.3847], ["C", 0.0, 0.3333, 0.3847], ["H", 0.1667, 0.6667, 0.3601], ["H", 0.3333, 0.0, 0.3601], ["H", 0.1667, 0.1667, 0.3601], ["H", 0.3333, 0.5, 0.3601], ["H", 0.5, 0.8333, 0.3601], ["H", 0.5, 0.3333, 0.3601], ["H", 0.6667, 0.6667, 0.3601], ["H", 0.8333, 0.0, 0.3601], ["H", 0.6667, 0.1667, 0.3601], ["H", 0.8333, 0.5, 0.3601], ["H", 0.0, 0.8333, 0.3601], ["H", 0.0, 0.3333, 0.3601], ["Si", 0.9968, 0.5003, 0.9991], ["Si", 0.1656, 0.8324, 0.0003], ["Si", 0.0008, 0.0032, 0.9992], ["Si", 0.1649, 0.3345, 0.0021], ["Si", 0.3322, 0.6648, 0.9996], ["Si", 0.3328, 0.1708, 0.0006], ["Si", 0.4994, 0.5033, 0.9993], ["Si", 0.6661, 0.8383, 0.0002], ["Si", 0.4978, 0.0028, 0.9973], ["Si", 0.6629, 0.3329, 0.0004], ["Si", 0.831, 0.6692, 0.9993], ["Si", 0.8339, 0.1685, 0.0009], ["C", 0.166, 0.666, 0.0142], ["C", 0.3319, 0.0016, 0.0137], ["C", 0.1659, 0.1681, 0.015], ["C", 0.3336, 0.5006, 0.0147], ["C", 0.4977, 0.8351, 0.0133], ["C", 0.4997, 0.3371, 0.0144], ["C", 0.6653, 0.6698, 0.0138], ["C", 0.8335, 0.0017, 0.0146], ["C", 0.6656, 0.1674, 0.0139], ["C", 0.8304, 0.5011, 0.0141], ["C", 0.9991, 0.8346, 0.0139], ["C", 0.9984, 0.3353, 0.0148], ["Si", 0.1665, 0.6662, 0.0577], ["Si", 0.3332, 1.0, 0.0575], ["Si", 0.1663, 0.1663, 0.0582], ["Si", 0.3337, 0.5001, 0.0581], ["Si", 0.4993, 0.8338, 0.0573], ["Si", 0.5, 0.3344, 0.058], ["Si", 0.6663, 0.667, 0.0577], ["Si", 0.8335, 0.0001, 0.058], ["Si", 0.6662, 0.1665, 0.0576], ["Si", 0.8329, 0.5002, 0.0577], ["Si", 0.9997, 0.8335, 0.0577], ["Si", 0.9994, 0.3339, 0.0582], ["C", 0.1667, 0.5, 0.0724], ["C", 0.3333, 0.8333, 0.0724], ["C", 0.1667, 1.0, 0.0724], ["C", 0.3333, 0.3333, 0.0724], ["C", 0.5, 0.6667, 0.0724], ["C", 0.5, 0.1667, 0.0724], ["C", 0.6667, 0.5, 0.0724], ["C", 0.8333, 0.8333, 0.0724], ["C", 0.6667, 1.0, 0.0724], ["C", 0.8333, 0.3333, 0.0724], ["C", 0.0, 0.6667, 0.0724], ["C", 0.0, 0.1667, 0.0724], ["Si", 0.1667, 0.5, 0.116], ["Si", 0.3333, 0.8333, 0.116], ["Si", 0.1667, 1.0, 0.116], ["Si", 0.3333, 0.3333, 0.116], ["Si", 0.5, 0.6667, 0.116], ["Si", 0.5, 0.1667, 0.116], ["Si", 0.6667, 0.5, 0.116], ["Si", 0.8333, 0.8333, 0.116], ["Si", 0.6667, 1.0, 0.116], ["Si", 0.8333, 0.3333, 0.116], ["Si", 0.0, 0.6667, 0.116], ["Si", 0.0, 0.1667, 0.116], ["C", 0.1667, 0.6667, 0.1305], ["C", 0.3333, 0.0, 0.1305], ["C", 0.1667, 0.1667, 0.1305], ["C", 0.3333, 0.5, 0.1305], ["C", 0.5, 0.8333, 0.1305], ["C", 0.5, 0.3333, 0.1305], ["C", 0.6667, 0.6667, 0.1305], ["C", 0.8333, 0.0, 0.1305], ["C", 0.6667, 0.1667, 0.1305], ["C", 0.8333, 0.5, 0.1305], ["C", 0.0, 0.8333, 0.1305], ["C", 0.0, 0.3333, 0.1305], ["Si", 0.1667, 0.6667, 0.174], ["Si", 0.3333, 0.0, 0.174], ["Si", 0.1667, 0.1667, 0.174], ["Si", 0.3333, 0.5, 0.174], ["Si", 0.5, 0.8333, 0.174], ["Si", 0.5, 0.3333, 0.174], ["Si", 0.6667, 0.6667, 0.174], ["Si", 0.8333, 0.0, 0.174], ["Si", 0.6667, 0.1667, 0.174], ["Si", 0.8333, 0.5, 0.174], ["Si", 0.0, 0.8333, 0.174], ["Si", 0.0, 0.3333, 0.174], ["C", 1.0, 0.5, 0.1884], ["C", 0.1667, 0.8333, 0.1884], ["C", 0.0, 0.0, 0.1884], ["C", 0.1667, 0.3333, 0.1884], ["C", 0.3333, 0.6667, 0.1884], ["C", 0.3333, 0.1667, 0.1884], ["C", 0.5, 0.5, 0.1884], ["C", 0.6667, 0.8333, 0.1884], ["C", 0.5, 1.0, 0.1884], ["C", 0.6667, 0.3333, 0.1884], ["C", 0.8333, 0.6667, 0.1884], ["C", 0.8333, 0.1667, 0.1884], ["Si", 1.0, 0.5, 0.232], ["Si", 0.1667, 0.8333, 0.232], ["Si", 0.0, 0.0, 0.232], ["Si", 0.1667, 0.3333, 0.232], ["Si", 0.3333, 0.6667, 0.232], ["Si", 0.3333, 0.1667, 0.232], ["Si", 0.5, 0.5, 0.232], ["Si", 0.6667, 0.8333, 0.232], ["Si", 0.5, 1.0, 0.232], ["Si", 0.6667, 0.3333, 0.232], ["Si", 0.8333, 0.6667, 0.232], ["Si", 0.8333, 0.1667, 0.232], ["C", 0.1667, 0.6667, 0.2465], ["C", 0.3333, 0.0, 0.2465], ["C", 0.1667, 0.1667, 0.2465], ["C", 0.3333, 0.5, 0.2465], ["C", 0.5, 0.8333, 0.2465], ["C", 0.5, 0.3333, 0.2465], ["C", 0.6667, 0.6667, 0.2465], ["C", 0.8333, 0.0, 0.2465], ["C", 0.6667, 0.1667, 0.2465], ["C", 0.8333, 0.5, 0.2465], ["C", 0.0, 0.8333, 0.2465], ["C", 0.0, 0.3333, 0.2465], ["H", 0.1667, 0.6667, 0.2712], ["H", 0.3333, 0.0, 0.2712], ["H", 0.1667, 0.1667, 0.2712], ["H", 0.3333, 0.5, 0.2712], ["H", 0.5, 0.8333, 0.2712], ["H", 0.5, 0.3333, 0.2712], ["H", 0.6667, 0.6667, 0.2712], ["H", 0.8333, 0.0, 0.2712], ["H", 0.6667, 0.1667, 0.2712], ["H", 0.8333, 0.5, 0.2712], ["H", 0.0, 0.8333, 0.2712], ["H", 0.0, 0.3333, 0.2712], ["O", 0.5203, 0.3221, 0.7277], ["O", 0.3236, 0.6462, 0.9618], ["O", 0.6601, 0.1633, 0.72], ["Hf", 0.6726, 0.4944, 0.6998], ["O", 0.6248, 0.8556, 0.9041], ["O", 0.8281, 0.6615, 0.6685], ["N", 0.8527, 0.0061, 0.7309], ["O", 0.1569, 0.8182, 0.9624], ["O", 0.6652, 0.6768, 0.7219], ["O", 0.6186, 0.1523, 0.9031], ["Ti", 0.038, 0.9242, 0.8297], ["Hf", 0.0073, 0.8215, 0.6892], ["O", 0.482, 0.4796, 0.7897], ["O", 0.0088, 0.3232, 0.7293], ["Hf", 0.4602, 0.7493, 0.8694], ["O", 0.3225, 0.6514, 0.7851], ["Hf", 0.9373, 0.6128, 0.7593], ["Hf", 0.4692, 0.1399, 0.6949], ["O", 0.3389, 0.1643, 0.6677], ["N", 0.9887, 0.8207, 0.7358], ["O", 0.1723, 0.6783, 0.7359], ["N", 0.2248, 0.8658, 0.7855], ["Hf", 0.6455, 0.3036, 0.8684], ["O", 0.7516, 0.4689, 0.9032], ["Ti", 0.0442, 0.1588, 0.6984], ["Hf", 0.1696, 0.9895, 0.7559], ["N", 0.2642, 0.0438, 0.8469], ["O", 0.2339, 0.9999, 0.911], ["N", 0.063, 0.753, 0.8428], ["Hf", 0.6798, 0.0365, 0.9307], ["N", 0.9855, 0.5028, 0.9594], ["O", 0.4511, 0.2597, 0.8909], ["Hf", 0.3215, 0.4804, 0.8184], ["N", 0.88, 0.1022, 0.9069], ["O", 0.193, 0.2409, 0.9117], ["Hf", 0.3964, 0.0419, 0.8145], ["O", 0.7031, 0.848, 0.7848], ["N", 0.0441, 0.7037, 0.9045], ["Hf", 0.6689, 0.63, 0.8142], ["O", 0.8091, 0.6797, 0.7781], ["Hf", 0.6515, 0.6979, 0.9307], ["O", 0.3468, 0.4991, 0.7299], ["Hf", 0.4704, 0.6544, 0.699], ["O", 0.8936, 0.1562, 0.8161], ["Ti", 0.012, 0.166, 0.9375], ["O", 0.4743, 0.5893, 0.9021], ["Hf", 0.6808, 0.0047, 0.8062], ["O", 0.3927, 0.1789, 0.7791], ["O", 0.5145, 0.9935, 0.7778], ["Ti", 0.3491, 0.8493, 0.7492], ["O", 0.1738, 0.4895, 0.9114], ["N", 0.8339, 0.7827, 0.9024], ["Hf", 0.0116, 0.8467, 0.9335], ["O", 0.499, 0.5175, 0.9607], ["N", 0.8423, 0.1597, 0.6733], ["Hf", 0.8745, 0.6432, 0.8705], ["O", 0.7455, 0.4073, 0.7827], ["O", 0.1711, 0.8292, 0.6681], ["O", 0.5125, 0.0075, 0.6691], ["N", 0.3378, 0.9919, 0.7283], ["N", 0.1848, 0.3435, 0.782], ["Hf", 0.169, 0.6474, 0.9327], ["Hf", 0.1739, 0.5048, 0.7542], ["Hf", 0.1856, 0.6889, 0.8149], ["O", 0.4992, 0.8305, 0.7233], ["O", 0.7855, 0.1862, 0.7725], ["O", 0.9976, 0.4907, 0.6679], ["O", 0.3379, 0.79, 0.9007], ["O", 0.6748, 0.4995, 0.8462], ["O", 0.8609, 0.4188, 0.8538], ["O", 0.1598, 0.3334, 0.9643], ["Hf", 0.4365, 0.1339, 0.9309], ["O", 0.1537, 0.3058, 0.6702], ["Hf", 0.2238, 0.8615, 0.8766], ["O", 0.0352, 0.0102, 0.7895], ["Hf", 0.8252, 0.9398, 0.8748], ["N", 0.0086, 0.9985, 0.6722], ["O", 0.5136, 0.5147, 0.6704], ["Hf", 0.3093, 0.4428, 0.9293], ["N", 0.5063, 0.019, 0.958], ["Ti", 0.795, 0.8178, 0.7494], ["O", 0.3374, 0.656, 0.6686], ["N", 0.8435, 0.7978, 0.8398], ["Hf", 0.8703, 0.3487, 0.698], ["Hf", 0.6922, 0.9975, 0.7021], ["O", 0.8428, 0.1642, 0.9627], ["O", 0.3741, 0.8634, 0.8414], ["Hf", 0.8548, 0.3391, 0.8122], ["Ti", 0.819, 0.494, 0.943], ["O", 0.2506, 0.5864, 0.8462], ["O", 0.6496, 0.8309, 0.6704], ["N", 0.8238, 0.6681, 0.9587], ["N", 0.0036, 0.0086, 0.9594], ["O", 0.5127, 0.6464, 0.8366], ["O", 0.6681, 0.8478, 0.9618], ["N", 0.8383, 0.4974, 0.7225], ["N", 0.0281, 0.5163, 0.7888], ["N", 0.1609, 0.1654, 0.7339], ["Hf", 0.611, 0.2206, 0.7625], ["Hf", 0.9861, 0.1636, 0.7693], ["O", 0.0413, 0.0461, 0.8625], ["O", 0.6505, 0.9224, 0.849], ["O", 0.6592, 0.3375, 0.9618], ["O", 0.3448, 0.1872, 0.9632], ["Ti", 0.2528, 0.1843, 0.8735], ["Hf", 0.3535, 0.3371, 0.7558], ["N", 0.6187, 0.1803, 0.8259], ["O", 0.2909, 0.3284, 0.8483], ["N", 0.6678, 0.334, 0.6721]]}, "definitions": "The barrier for holes is the channel's valence edge less the insulator's, and that for electrons is the insulator's conduction edge less the channel's. By our own rule, the glass's valence edge passes over one filled level for every 20 anions, which in oxides usually puts it 0.2 to 0.7 eV under the highest, and with nitrogen can put it further. Its conduction edge passes over up to as many empty levels that are spread over fewer than ten atoms.", "run_times": ["r²SCAN and HSE06 on the channel's crystal (8 atoms): 8 s on 16 vCPUs (Intel Xeon).", "melt, quench and vibrations of the glass with PET-MAD, 6 runs (104 atoms): 1,511 to 1,883 s each on 4 vCPUs (AMD EPYC).", "r²SCAN relaxation of the glass in the DFT code, 6 runs (104 atoms): 272 to 624 s each on 16 vCPUs (AMD EPYC, Intel Xeon).", "levels of the glass in the DFT code, once with HSE06 and twice with dielectric-dependent PBE0, 6 runs (104 atoms): 432 to 703 s each on 16 vCPUs (AMD EPYC, Intel Xeon).", "melt and quench of the insulator on the channel with PET-MAD, 10 runs (277 atoms): 632 to 1,526 s each on 16 vCPUs (AMD EPYC, Intel Xeon).", "r²SCAN relaxation of the stack in the DFT code, 10 runs (373 atoms): 254 to 580 s each on 16 vCPUs (AMD EPYC, Intel Xeon)."]}